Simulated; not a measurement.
{"formula": "Zr11Co4In9", "space_group": "Cmmm", "property": "Bader charges", "method": {"name": "r²SCAN, with Bader's analysis of the density", "program": "our DFT code", "known_error": "In our tests on over 100 crystals, our DFT code's and VASP's mean charges of an element differed by 0.01 e in the median, and by about 0.3 e at most, in perchlorates, where our DFT code's match a calculation with all the electrons."}, "notes": ["Sites are numbered by element in the order of the structure's list, and are given only where an element's atoms differ by 0.05 e or more.", "A Bader charge is not an oxidation state: in a salt it's usually smaller, and in an alloy it also counts how the atoms share the space.", "Our own script averages the atoms' charges, and gives any maximum of the density on a bond between two like atoms of a non-metal or metalloid to those atoms.", "Electrons between the atoms, as in an electride, count as an atom's unless the density has a maximum there.", "The remaining notes are on the crystal's structure and ground state.", "r²SCAN puts the magnetic metals Cr, Fe and Co too low in energy beside many of their compounds, so one that has been made can seem unstable, most of all where that element is among its competing phases.", "r²SCAN can give a metal moments that are too large, or that the real one lacks, and can choose the wrong order."], "structure": {"cell": {"a": 14.067, "b": 20.86, "c": 3.276}, "sites": [["Zr", "2a", 0, 0, 0], ["Zr", "4g", 0.3164, 0, 0], ["Zr", "4i", 0, 0.1504, 0], ["Zr", "4i", 0, 0.3752, 0], ["Zr", "8p", 0.2458, 0.1727, 0], ["Co", "8q", 0.1496, 0.3991, 0.5], ["In", "2c", 0.5, 0, 0.5], ["In", "8q", 0.1039, 0.2596, 0.5], ["In", "8q", 0.1503, 0.0716, 0.5]], "relaxed_in": "r²SCAN", "starting_structure": "a calculated one from the Alexandria database"}, "values": {"mean_charges_e": {"Zr": 1.14, "Co": -1.33, "In": -0.8}, "charges_of_unlike_sites_e": {"Zr1": 0.81, "Zr2": 1.37, "Zr3": 0.91, "Zr4": 1.36, "Zr5": 1.12, "In1": -0.59, "In2": -0.84, "In3": -0.82}, "mean_basin_volumes_Å3": {"Zr": 16.8, "Co": 18.5, "In": 24.7}}, "ground_state": {"method": "r²SCAN", "program": "our DFT code", "energy_above_hull_meV_per_atom": 19, "magnetic_order": "antiferromagnetic"}, "run_times": {"this_property": ["Our DFT code, r²SCAN single point with Bader charges (48 atoms, 96 k-points, spin-polarised): 4.7 min on 16 vCPUs (AMD EPYC)."]}}